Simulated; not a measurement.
{"formula": "Ba2YInTe5", "space_group": "Cmc2_1", "property": "relaxed structure and ground state", "method": {"name": "rev-vdW-DF2", "program": "VASP 6.6.1", "in_general": "The crystal is relaxed with density functional theory in VASP, a plane-wave PAW code, using rev-vdW-DF2, a nonlocal van der Waals functional, with spin. DFT starts from a learned potential's guess (PET-MAD or PET-OMat) where that lies near the starting structure, and from the starting structure too where the guess goes far. A few collinear magnetic orders are tried wherever a moment survives, and the relaxation keeps the starting symmetry unless such an order lowers it. All this is at 0 K, for perfectly ordered crystals, without zero-point energy, spin–orbit coupling or a Hubbard U. VASP gives the energies, forces and stresses, and our own optimiser moves the atoms and the cell, with the stress corrected for the finite cutoff.", "caveats": ["Spin–orbit coupling, which is left out, may narrow or close this gap. In our tests on 257 tellurides, pooled over methods from PBE and r²SCAN to hybrids and G₀W₀, it took 0.2 eV off the gap in the median, and up to 0.6."]}, "structure": {"cell": {"a": 4.546, "b": 20.179, "c": 14.113}, "sites": [["Ba", "4a", 0, 0.1191, 0], ["Ba", "4a", 0, 0.1309, 0.3679], ["Y", "4a", 0, 0.2099, 0.6663], ["In", "4a", 0, 0.445, 0.2476], ["Te", "4a", 0, 0.0498, 0.627], ["Te", "4a", 0, 0.2918, 0.0219], ["Te", "4a", 0, 0.3092, 0.32], ["Te", "4a", 0, 0.3577, 0.6819], ["Te", "4a", 0, 0.495, 0.9233]], "relaxed_in": "rev-vdW-DF2", "starting_structure": "a measured one from the Crystallography Open Database", "before_relaxation": {"space_group": "Cmc2_1", "cell": {"a": 4.514, "b": 20.087, "c": 14.093}, "sites": [["Ba", "4a", 0, 0.119, 0], ["Ba", "4a", 0, 0.1306, 0.3666], ["Y", "4a", 0, 0.2092, 0.6642], ["In", "4a", 0, 0.4444, 0.2483], ["Te", "4a", 0, 0.0492, 0.6314], ["Te", "4a", 0, 0.292, 0.0205], ["Te", "4a", 0, 0.31, 0.3173], ["Te", "4a", 0, 0.3569, 0.6813], ["Te", "4a", 0, 0.4957, 0.9205]]}}, "values": {"volume_Å3_per_atom": 35.96, "density_g_per_cm3": 5.73, "formation_energy_eV_per_atom": -1.344, "band_gap_eV": 0.6, "least_direct_gap_eV": 0.6, "magnetic_order": "none"}, "measured": ["Measured at 153 K: a = 4.514 Å, b = 20.087 Å and c = 14.093 Å (Yin et al., Inorganic Chemistry, 2012; COD 4330894). The relaxed volume is 1.3% larger. In the measured cell, the relaxed fractional coordinates put every atom within 0.08 Å of its measured place."], "notes_on_the_results": {"notes": ["Relaxed Ba₂YInTe₅: space group Cmc2_1, 18 atoms in the primitive cell, 35.96 Å³ per atom, 5.73 g/cm³", "Neighbours: Ba1 and Ba2 have 8 Te at 3.46 to 4.01 Å. Y has 6 Te at 2.99 to 3.28 Å [YTe₆ octahedron, angles 83 to 96°]. In has 4 Te (1 at 2.76, 2 at 2.84 and 1 at 2.92 Å) [InTe₄, with angles of 96, 104, 106 and 121°]. Te1 has 2 In at 2.84 Å (106° apart), 1 Y at 3.28 Å and 2 Ba at 3.85 and 4.01 Å. Te2 has 2 Y at 3.05 Å (96° apart) and 3 Ba (1 at 3.50 and 2 at 3.51 Å). Te3 has 1 In at 2.92 Å, 2 Y at 3.17 Å and 3 Ba (1 at 3.66 and 2 at 3.70 Å). Te4 has 1 Y at 2.99 Å and 4 Ba (2 at 3.46 and 2 at 3.48 Å). Te5 has 1 In at 2.76 Å and 4 Ba (2 at 3.50 and 2 at 3.55 Å).", "Formation energy: −1.344 eV per atom, from bcc Ba (space group Im-3m), hcp Y (space group P6_3/mmc), tetragonal In (space group I4/mmm) and trigonal Te (space group P3_121).", "Magnetism: no moments survive from a start with parallel spins.", "Band gap (rev-vdW-DF2): 0.60 eV, direct, at Γ. Spin–orbit coupling, which is left out, may narrow or close this gap. In our tests on 257 tellurides, pooled over methods from PBE and r²SCAN to hybrids and G₀W₀, it took 0.2 eV off the gap in the median, and up to 0.6."]}, "run_times": {"this_calculation": ["VASP, rev-vdW-DF2 single point, 2 runs (18 atoms): 4.4 min (10 k-points, spin-polarised, light settings) and 6.0 min (80 k-points) on 32 vCPUs.", "The learned potential PET-OMat, finite-difference Hessian to precondition DFT's relaxation, 2 runs (18 atoms): 11 to 15 s each on 4 vCPUs (AMD EPYC).", "VASP, rev-vdW-DF2 relaxation, 2 runs (18 atoms): 9.8 min (40 k-points, 3 steps) and 20 min (20 k-points, 10 steps) on 32 vCPUs (Intel Xeon).", "VASP, rev-vdW-DF2 single point with band energies (18 atoms, 40 k-points, bands at 82 k-points): 16 min on 32 vCPUs (AMD EPYC).", "Together these used 30 vCPU-hours."]}}